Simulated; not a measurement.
{"formula": "La2Au3In", "space_group": "Fmmm", "property": "orbital make-up of the electronic states", "method": {"name": "r²SCAN, with Löwdin's projections of the states", "program": "our DFT code", "known_error": "In our tests on 61 crystals, our DFT code and VASP agreed within 0.05 eV on a centre and 1 point on a share nine times in ten, but another choice of orbitals often changes a share by 10 to 60% of itself, and typically moves a centre by 0.1 eV, or by 0.3 for an early metal's d and 0.7 for a metal's p."}, "notes": ["Our DFT code projects the states on free atoms' orbitals, made orthogonal by Löwdin's method, and our own script averages over energy, so counts and shares are approximate.", "A shell's centre is the mean energy of the middle 80% of its filled states, over all its element's atoms, and its marks are the means around their 10% and 90% points. Its count includes its share of the bonds, so a formally empty shell has one too.", "Energies are from the Fermi level, and states are counted down to −12 eV, or −17 for La 5d, In 5s and In 5p. A shell may have gaps between its marks, so its centre is a mean and needn't be a level. Weight in a distant band can pull a mark far out, and the centre too.", "Densities of states are of both spins, and are converged to about 5%, except beside narrow peaks and in dips. Those at the Fermi level are averaged over about 0.1 eV, so beside a steep edge they take in its tail.", "The rest of the states lies in shells that aren't named, such as most elements' outer s, or in no orbital, as between the atoms. Most metals' empty p shells aren't projected on, so their neighbours' counts and shares take in part of that weight.", "The d shell of La is wide enough to take in part of the neighbours' states, so its weight in the filled states and at the Fermi level can be too high.", "The f shell of La is empty in the free atom, so its count is mixed in from other states, and its weight in the filled states and at the Fermi level depends much on the projection.", "These states are calculated without spin–orbit coupling, which would split Au 5d and In 5p."], "values": {"filled_shells": {"La 5d": {"electrons_per_atom": 2.2, "centre_eV": -2.49, "lower_mark_eV": -6.0, "upper_mark_eV": -0.2}, "La 4f": {"electrons_per_atom": 0.2, "centre_eV": -1.82, "lower_mark_eV": -5.1, "upper_mark_eV": -0.1}, "Au 5d": {"electrons_per_atom": 9.6, "centre_eV": -4.63, "lower_mark_eV": -5.7, "upper_mark_eV": -3.5}, "In 5s": {"electrons_per_atom": 1.3, "centre_eV": -5.75, "lower_mark_eV": -7.4, "upper_mark_eV": -1.9}, "In 5p": {"electrons_per_atom": 2.3, "centre_eV": -2.2, "lower_mark_eV": -5.3, "upper_mark_eV": -0.2}}, "states_at_the_fermi_level_per_eV_per_atom": 0.67, "mean_states_per_eV_per_atom_in_ranges_from_the_fermi_level": {"−1.5 to 0 eV": 0.52, "−0.3 to 0 eV": 0.72, "0 to 0.3 eV": 0.57, "0 to 1.5 eV": 0.68}, "shares_at_the_fermi_level_percent": {"La 5d": 47, "In 5p": 20, "La 4f": 7, "Au 5d": 5, "In 5s": 1, "the rest": 20}, "states_at_the_fermi_level_per_eV_per_atom_of_its_element": {"La 5d": 0.94, "La 4f": 0.14, "Au 5d": 0.065, "In 5s": 0.041, "In 5p": 0.81}}, "structure": {"cell": {"a": 7.405, "b": 9.637, "c": 16.72}, "sites": [["La", "8f", 0.25, 0.25, 0.25], ["La", "8g", 0.2379, 0, 0], ["Au", "8i", 0, 0, 0.1685], ["Au", "16m", 0, 0.2471, 0.4164], ["In", "8i", 0, 0, 0.3342]], "relaxed_in": "r²SCAN", "starting_structure": "a calculated one from the Alexandria database"}, "ground_state": {"method": "r²SCAN", "program": "our DFT code", "energy_above_hull_meV_per_atom": 41, "magnetic_order": "none"}, "notes_on_the_results": {"notes": ["Within 1.5 eV of the Fermi level the density of states, per eV and atom and averaged over about 0.1 eV, is highest (0.86) at +1.15 eV. Within 1.5 eV of the Fermi level it is lowest (0.25) at the lower end of that range."]}, "run_times": {"this_property": ["Our DFT code, r²SCAN single point with density of states (12 atoms, 7×7×7 k-mesh, 12×12×12 k-mesh for the density of states): 80 s on 16 vCPUs (Intel Xeon)."]}}